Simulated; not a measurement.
{"formula": "FeNiPt6", "space_group": "P4/mmm", "property": "electric field gradients and quadrupole couplings", "method": {"name": "r²SCAN", "program": "our DFT code", "known_error": "These runs use our DFT code's usual PAW data, as the ground state did."}, "notes": ["The gradients are for atoms at rest. Vzz is the tensor's principal value of largest size. A coupling is the size of eQVzz/h, for the isotope's tabulated quadrupole moment Q (Stone, IAEA, INDC(NDS)-0833, 2021). A site's number counts its element's sites in the structure's order.", "Spin–orbit coupling is left out, which can move the gradients at and beside Pt. In our tests it moved some heavy elements' by next to nothing, and Bi's in Bi₂Se₃ by over half.", "The gradients are those of the magnetic state, whose order, uneven filling of the orbitals or slight distortion can give a site a gradient or an asymmetry that the structure's symmetry forbids. Where it makes a site's atoms differ, the largest is given. An NQR line leaves out the hyperfine field of that order, which would split it.", "The remaining notes are on the crystal's structure and ground state.", "r²SCAN puts the magnetic metals Cr, Fe and Co too low in energy beside many of their compounds, so one that has been made can seem unstable, most of all where that element is among its competing phases.", "r²SCAN can give a metal moments that are too large, or that the real one lacks, and can choose the wrong order."], "caution": "Some of these results are doubtful; see the notes after them.", "values": {"sites": {"Fe": {"Vzz_1e21_V_per_m2": -0.44, "asymmetry": 0.0}, "Ni": {"Vzz_1e21_V_per_m2": -9.89, "asymmetry": 0.0, "isotope": "61Ni", "quadrupole_coupling_size_MHz": 38.7, "highest_NQR_line_MHz": 19.4}, "Pt1": {"Vzz_1e21_V_per_m2": -7.17, "asymmetry": 0.0, "Vzz_axis": "along c"}, "Pt2": {"Vzz_1e21_V_per_m2": -4.76, "asymmetry": 0.0, "Vzz_axis": "along c"}, "Pt3": {"Vzz_1e21_V_per_m2": -4.5, "asymmetry": 0.17, "Vzz_axis": "at right angles to c"}}}, "structure": {"cell": {"a": 3.873, "c": 7.717}, "sites": [["Fe", "1a", 0, 0, 0], ["Ni", "1b", 0, 0, 0.5], ["Pt", "1c", 0.5, 0.5, 0], ["Pt", "1d", 0.5, 0.5, 0.5], ["Pt", "4i", 0, 0.5, 0.2491]], "relaxed_in": "r²SCAN", "starting_structure": "a calculated one from the Materials Project"}, "ground_state": {"method": "r²SCAN", "program": "our DFT code", "energy_above_hull_meV_per_atom": 17, "magnetic_order": "ferromagnetic"}, "notes_on_the_results": {"notes": ["By Löwdin's projections in our DFT code, Pt1's d orbitals hold 8.99 electrons, and dxy + dx²−y² − (dxz + dyz)/2 − dz² is +0.07, with z along the axis of Vzz; Pt2's d orbitals hold 8.97 electrons, and dxy + dx²−y² − (dxz + dyz)/2 − dz² is +0.06, with z along the axis of Vzz; Pt3's d orbitals hold 8.98 electrons, and dxy + dx²−y² − (dxz + dyz)/2 − dz² is +0.08, with z along the axis of Vzz. These counts move charge from anions to cations, so they compare only between sites with like neighbours, and to about 0.03 electron. A positive imbalance makes Vzz more positive, but uneven p orbitals, which aren't counted, often outweigh it.", "The gradient at Pt1, Pt2 and Pt3 is what is left of large parts that cancel.", "The gradient at Ni is less sure than the known error says. In our repeats of gradients over 0.3 × 10²¹ V/m² that passed our other checks, our DFT code's and VASP's sizes differed by over a quarter at 17 of 48 sites of Ni, against 4% of the sites of most other elements.", "At Fe and Ni, a coarser mesh of k-points may change the gradient by up to a quarter, or by 0.04 × 10²¹ V/m² where it is small.", "We haven't compared a gradient at Pt1, Pt2 and Pt3 with measurement, so the known error doesn't cover it."]}, "run_times": {"this_property": ["Our DFT code, r²SCAN single point with electric field gradients (8 atoms, 3,388 k-points, spin-polarised): 2.2 min on 16 vCPUs (Intel Xeon).", "Our DFT code, r²SCAN single point with electric field gradients on a coarser k-mesh as a check (8 atoms, 1,620 k-points, spin-polarised): 1.8 min on 4 vCPUs (Intel Xeon).", "Our DFT code, r²SCAN single point (8 atoms, 810 k-points, spin-polarised): 93 s on 4 vCPUs (AMD EPYC).", "Together these used 49 vCPU-minutes."]}}